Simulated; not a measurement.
{"material": "amorphous Si₀.₆Al₀.₄O₁.₁N₀.₄₇ on 4H-SiC", "family": "amorphous insulators on GaN and silicon carbide", "design": {"channel": "4H-SiC", "host": "Si", "guest": "Al", "share": 0.4, "nitrogen": 0.3}, "what": "one cell of amorphous Si₀.₆Al₀.₄O₁.₁N₀.₄₇", "formula": "Al19N23O52Si29", "method": "Quenched from the melt with the learned potential PET-MAD, which also gave the vibrations, and relaxed with its cell in r²SCAN (our DFT code). The gap with vibrations is from one snapshot, so its difference from the gap at rest is noisy. A gap is at Γ. It passes over one filled level for every 20 anions, and up to as many empty ones that are spread over fewer than ten atoms. The optical permittivity is from r²SCAN in VASP.", "check_against_measurements": {"summary": "Barriers for holes were compared with 18 photoemission values from three groups, mostly of simple oxides on GaN. A change of insulator within one group's values was 0.63 eV off, against 1.03 eV for predicting no change, but among the metal oxides alone it was hardly better than predicting no change. Barriers for electrons failed the same check (1.6 eV off, no better than no change), and oxynitrides, the interface's own dipole and the other properties are unchecked.", "properties": {"barrier for holes": {"bar": "missed, with an error in a change of 0.63 eV, where 0.5 was allowed and predicting no change gives 1.03", "least_change_taken_as_resolved": "0.65 eV"}}, "failed": {"barrier for electrons": "an error in a change of 1.63 eV, against a bar of 0.50 and 1.60 for predicting no change"}}, "known_limit": "Against 12 measured cases on GaN and SiC, ten of this method's conduction edges were within about 0.8 eV, as often high as low. MgO's was about 3 eV too low, and that of an oxide of Al and Ti 1.5 eV too high. So a change in the barrier for electrons between insulators was no better than predicting none.", "caveats": ["By our own rule, a cell is partly crystallised if its cations' strongest Bragg peak is over half a perfect crystal's. Glassy ones have 0.15 to 0.4 of it, and some lie between.", "The hybrid's gaps of these glasses can miss those of real films by about 2 eV either way. Silica's is 9.9 eV against a measured 8.9 (Afanas'ev and Stesmans, 2000), and MgO's barriers on GaN are 2.3 eV for holes and 0.1 for electrons, against a measured 1.2 and 2.8 (Supardan and colleagues, 2019)."], "quench_ps": 14.1, "partly_crystallised": false, "density_g_cm3": 2.654, "optical_permittivity_zz": 2.792, "gap_ev": {"r2scan": 4.113, "hse06": 5.06, "dielectric_dependent_pbe0": 6.806, "dielectric_dependent_pbe0_with_vibrations": 6.446}, "cations": {"Al": {"anions_around": 4.211, "median_bond_angstrom": 1.845}, "Si": {"anions_around": 4.0, "median_bond_angstrom": 1.675}}, "largest_force_left_ev_angstrom": 0.046, "structure_from_learned_potential": {"lattice_angstrom": [[11.598, 0.0, 0.0], [0.0, 11.598, 0.0], [0.0, 0.0, 11.598]], "sites_fractional": [["Al", 0.111, 0.4861, 0.4349], ["Si", 0.5209, 0.6925, 0.3895], ["O", 0.4317, 0.946, 0.5683], ["Al", 0.9376, 0.6999, 0.5453], ["N", 0.6433, 0.6866, 0.3055], ["N", 0.4558, 0.5203, 0.9058], ["N", 0.7926, 0.6885, 0.4817], ["Si", 0.5864, 0.5681, 0.2402], ["Si", 0.9435, 0.9652, 0.5166], ["N", 0.1146, 0.5331, 0.289], ["Si", 0.1395, 0.0424, 0.3677], ["N", 0.8996, 0.4105, 0.1171], ["Al", 0.4924, 0.8191, 0.8676], ["N", 0.2671, 0.1109, 0.5915], ["N", 0.2041, 0.9002, 0.6744], ["N", 0.1562, 0.1933, 0.329], ["Si", 0.7213, 0.7988, 0.8136], ["Si", 0.9692, 0.8472, 0.9415], ["N", 0.5404, 0.1442, 0.118], ["Si", 0.3471, 0.6015, 0.831], ["O", 0.2503, 0.6695, 0.8998], ["O", 0.0434, 0.1629, 0.701], ["O", 0.7798, 0.4017, 0.518], ["O", 0.8884, 0.0991, 0.8893], ["Si", 0.4856, 0.928, 0.4323], ["Si", 0.0189, 0.6232, 0.2243], ["O", 0.2311, 0.1156, 0.8158], ["O", 0.4424, 0.8248, 0.0085], ["Al", 0.9987, 0.4647, 0.9999], ["O", 0.4778, 0.3982, 0.1052], ["O", 0.8133, 0.9968, 0.4821], ["Al", 0.9706, 0.0568, 0.7776], ["Si", 0.8048, 0.5134, 0.1619], ["O", 0.9107, 0.2713, 0.3148], ["O", 0.9452, 0.9615, 0.6587], ["Si", 0.9773, 0.5641, 0.7543], ["O", 0.6879, 0.4708, 0.2305], ["N", 0.7502, 0.022, 0.0972], ["Si", 0.2729, 0.9672, 0.5641], ["Si", 0.2081, 0.4498, 0.6654], ["O", 0.2462, 0.9355, 0.9663], ["O", 0.3449, 0.2035, 0.2153], ["O", 0.4414, 0.6972, 0.7764], ["Al", 0.1124, 0.1521, 0.1707], ["O", 0.4475, 0.2975, 0.6924], ["Al", 0.0566, 0.8428, 0.6937], ["O", 0.1717, 0.3558, 0.1344], ["Si", 0.8793, 0.2806, 0.1811], ["O", 0.5582, 0.6959, 0.5254], ["O", 0.1134, 0.9999, 0.2259], ["N", 0.799, 0.8625, 0.2887], ["N", 0.6489, 0.5511, 0.6716], ["O", 0.6801, 0.3226, 0.7163], ["Si", 0.5686, 0.2463, 0.751], ["O", 0.0189, 0.3555, 0.4927], ["Al", 0.0744, 0.8636, 0.1445], ["O", 0.9831, 0.558, 0.4889], ["O", 0.0898, 0.487, 0.7198], ["O", 0.2853, 0.4044, 0.3097], ["Al", 0.4768, 0.265, 0.0386], ["Al", 0.259, 0.9661, 0.8179], ["Al", 0.4385, 0.088, 0.2199], ["O", 0.2426, 0.7998, 0.1444], ["Si", 0.9138, 0.4424, 0.5424], ["N", 0.9359, 0.9157, 0.0709], ["Si", 0.7827, 0.7132, 0.334], ["Al", 0.1899, 0.6625, 0.0379], ["O", 0.7609, 0.5763, 0.0433], ["O", 0.6225, 0.9135, 0.4496], ["O", 0.0506, 0.757, 0.2453], ["O", 0.7185, 0.7902, 0.0852], ["N", 0.8711, 0.6182, 0.2489], ["O", 0.0611, 0.5825, 0.0884], ["O", 0.0381, 0.9203, 0.8401], ["N", 0.8791, 0.4752, 0.6817], ["O", 0.3269, 0.3067, 0.955], ["N", 0.634, 0.7064, 0.8923], ["O", 0.0744, 0.7751, 0.0032], ["N", 0.0228, 0.0684, 0.4508], ["O", 0.5279, 0.2789, 0.8842], ["Si", 0.3304, 0.8846, 0.0601], ["Si", 0.7377, 0.4362, 0.655], ["N", 0.4299, 0.8056, 0.3696], ["Si", 0.1802, 0.1661, 0.698], ["Si", 0.2939, 0.2666, 0.3271], ["Si", 0.796, 0.8923, 0.1407], ["O", 0.6863, 0.0769, 0.3039], ["O", 0.8445, 0.8192, 0.8767], ["Si", 0.4375, 0.5232, 0.0576], ["Si", 0.7312, 0.9651, 0.3749], ["O", 0.7332, 0.762, 0.6806], ["O", 0.223, 0.3036, 0.6651], ["O", 0.6167, 0.8981, 0.7962], ["O", 0.2208, 0.4852, 0.5328], ["O", 0.1734, 0.1633, 0.0373], ["O", 0.373, 0.2618, 0.4402], ["O", 0.9942, 0.8346, 0.4994], ["O", 0.097, 0.3669, 0.9343], ["O", 0.4771, 0.5668, 0.3332], ["Al", 0.5165, 0.9818, 0.705], ["Al", 0.3983, 0.3777, 0.8343], ["O", 0.7482, 0.2419, 0.1541], ["N", 0.9911, 0.6984, 0.694], ["Si", 0.1926, 0.2967, 0.0053], ["N", 0.5435, 0.6158, 0.106], ["Al", 0.3505, 0.2438, 0.5822], ["O", 0.3608, 0.9613, 0.1764], ["Al", 0.5648, 0.5946, 0.801], ["Al", 0.0131, 0.2236, 0.4103], ["Si", 0.6849, 0.6713, 0.5824], ["Al", 0.3069, 0.8632, 0.2923], ["N", 0.2375, 0.9447, 0.4159], ["N", 0.2972, 0.554, 0.1056], ["O", 0.9618, 0.1734, 0.125], ["O", 0.5758, 0.1165, 0.7084], ["O", 0.9535, 0.5559, 0.8895], ["Al", 0.884, 0.0703, 0.0324], ["N", 0.3174, 0.4878, 0.7484], ["Si", 0.6607, 0.6739, 0.0348], ["O", 0.4108, 0.9376, 0.8026], ["Si", 0.6747, 0.1226, 0.1673], ["Si", 0.2207, 0.4711, 0.2037], ["O", 0.4588, 0.0411, 0.3602]]}, "structure_after_r2scan": {"lattice_angstrom": [[11.7, -0.024, 0.104], [-0.024, 11.566, 0.016], [0.104, 0.016, 11.472]], "sites_fractional": [["Al", 0.1143, 0.4862, 0.4357], ["Si", 0.5217, 0.6914, 0.3925], ["O", 0.4301, 0.9462, 0.5685], ["Al", 0.9379, 0.6995, 0.5445], ["N", 0.6441, 0.6834, 0.3076], ["N", 0.4557, 0.5223, 0.9055], ["N", 0.7944, 0.6872, 0.482], ["Si", 0.5862, 0.5649, 0.2427], ["Si", 0.9419, 0.965, 0.5166], ["N", 0.1129, 0.5344, 0.2886], ["Si", 0.1395, 0.0396, 0.367], ["N", 0.899, 0.4096, 0.1163], ["Al", 0.492, 0.8198, 0.867], ["N", 0.2699, 0.1118, 0.5897], ["N", 0.2039, 0.8999, 0.6749], ["N", 0.1579, 0.1907, 0.3277], ["Si", 0.7206, 0.8021, 0.8144], ["Si", 0.9678, 0.8471, 0.9413], ["N", 0.5427, 0.1452, 0.1179], ["Si", 0.3493, 0.6032, 0.8299], ["O", 0.2531, 0.673, 0.8989], ["O", 0.0461, 0.1641, 0.698], ["O", 0.7841, 0.402, 0.5169], ["O", 0.8902, 0.1028, 0.8891], ["Si", 0.4862, 0.9271, 0.4322], ["Si", 0.0165, 0.6221, 0.2242], ["O", 0.2291, 0.1154, 0.8156], ["O", 0.4397, 0.8232, 0.0088], ["Al", 0.0008, 0.4636, 0.9993], ["O", 0.4749, 0.3985, 0.1071], ["O", 0.8124, 0.996, 0.4847], ["Al", 0.9734, 0.0581, 0.7774], ["Si", 0.8034, 0.5119, 0.1605], ["O", 0.9129, 0.2714, 0.3171], ["O", 0.9452, 0.9622, 0.6598], ["Si", 0.978, 0.5639, 0.7545], ["O", 0.6869, 0.4681, 0.2311], ["N", 0.7485, 0.0211, 0.0956], ["Si", 0.2734, 0.9676, 0.5634], ["Si", 0.2095, 0.4513, 0.6663], ["O", 0.2448, 0.9357, 0.9679], ["O", 0.3467, 0.2054, 0.2092], ["O", 0.445, 0.6981, 0.7737], ["Al", 0.1095, 0.1509, 0.1703], ["O", 0.4493, 0.2998, 0.6899], ["Al", 0.0567, 0.8433, 0.6918], ["O", 0.1689, 0.3553, 0.1341], ["Si", 0.8797, 0.2797, 0.1829], ["O", 0.5602, 0.6974, 0.5286], ["O", 0.1117, 0.9983, 0.2245], ["N", 0.7973, 0.862, 0.2899], ["N", 0.6521, 0.5513, 0.6723], ["O", 0.6806, 0.3225, 0.7155], ["Si", 0.5678, 0.2476, 0.7498], ["O", 0.0222, 0.355, 0.4941], ["Al", 0.0713, 0.8633, 0.1443], ["O", 0.9848, 0.5579, 0.4883], ["O", 0.0904, 0.4869, 0.7205], ["O", 0.2784, 0.4042, 0.3101], ["Al", 0.4734, 0.2646, 0.0416], ["Al", 0.2582, 0.9658, 0.8177], ["Al", 0.4382, 0.0882, 0.2188], ["O", 0.2418, 0.7975, 0.1462], ["Si", 0.9165, 0.4416, 0.5423], ["N", 0.9339, 0.9154, 0.0717], ["Si", 0.7824, 0.7118, 0.3337], ["Al", 0.1904, 0.6637, 0.0382], ["O", 0.7591, 0.5757, 0.0422], ["O", 0.6213, 0.9137, 0.4524], ["O", 0.046, 0.7564, 0.246], ["O", 0.7174, 0.7893, 0.0876], ["N", 0.8695, 0.6162, 0.2472], ["O", 0.0629, 0.5812, 0.0876], ["O", 0.0377, 0.9217, 0.8403], ["N", 0.8803, 0.4744, 0.6831], ["O", 0.3264, 0.3068, 0.9553], ["N", 0.6334, 0.7081, 0.8934], ["O", 0.073, 0.7754, 0.0024], ["N", 0.0224, 0.0671, 0.4498], ["O", 0.526, 0.2803, 0.8842], ["Si", 0.3283, 0.884, 0.0605], ["Si", 0.7402, 0.4367, 0.655], ["N", 0.4313, 0.804, 0.3705], ["Si", 0.1819, 0.1672, 0.6965], ["Si", 0.2932, 0.2662, 0.3235], ["Si", 0.7943, 0.8921, 0.1408], ["O", 0.6867, 0.0766, 0.3057], ["O", 0.8429, 0.8217, 0.8771], ["Si", 0.4366, 0.524, 0.0594], ["Si", 0.731, 0.965, 0.3772], ["O", 0.7332, 0.7641, 0.6806], ["O", 0.2261, 0.3051, 0.6632], ["O", 0.6158, 0.9005, 0.7964], ["O", 0.2221, 0.4908, 0.533], ["O", 0.1722, 0.1623, 0.0364], ["O", 0.374, 0.2626, 0.4346], ["O", 0.9937, 0.8352, 0.4985], ["O", 0.0983, 0.366, 0.9322], ["O", 0.4781, 0.5644, 0.3385], ["Al", 0.5157, 0.9824, 0.704], ["Al", 0.399, 0.3794, 0.834], ["O", 0.7504, 0.2406, 0.1561], ["N", 0.9911, 0.6987, 0.6939], ["Si", 0.1921, 0.2959, 0.0039], ["N", 0.5432, 0.6144, 0.1085], ["Al", 0.3538, 0.2449, 0.5792], ["O", 0.3599, 0.9611, 0.1765], ["Al", 0.5663, 0.5956, 0.8017], ["Al", 0.0148, 0.2227, 0.4113], ["Si", 0.6864, 0.6721, 0.5828], ["Al", 0.3084, 0.8602, 0.2936], ["N", 0.2371, 0.9434, 0.4152], ["N", 0.2964, 0.5543, 0.1049], ["O", 0.9611, 0.1722, 0.1256], ["O", 0.5744, 0.1175, 0.706], ["O", 0.9536, 0.556, 0.8913], ["Al", 0.8829, 0.071, 0.0326], ["N", 0.3174, 0.4887, 0.7493], ["Si", 0.6597, 0.6734, 0.0362], ["O", 0.4096, 0.9373, 0.8023], ["Si", 0.6745, 0.1222, 0.1677], ["Si", 0.2176, 0.4717, 0.2022], ["O", 0.4596, 0.04, 0.3591]]}, "run_times": ["r²SCAN and HSE06 on the channel's crystal in our DFT code (8 atoms): 8 s on 16 vCPUs (Intel Xeon).", "melt, quench and vibrations of the glass with PET-MAD, 6 runs (123 atoms): 1,863 to 3,898 s each on 4 vCPUs (AMD EPYC).", "r²SCAN relaxation of the glass in our DFT code, 6 runs (123 atoms): 107 to 436 s each on 16 vCPUs (AMD EPYC, Intel Xeon).", "levels of the glass in our DFT code, once with HSE06 and twice with dielectric-dependent PBE0, 6 runs (123 atoms): 166 to 406 s each on 16 vCPUs (AMD EPYC, Intel Xeon).", "melt and quench of the insulator on the channel with PET-MAD, 10 runs (294 atoms): 638 to 1,647 s each on 16 vCPUs (AMD EPYC, Intel Xeon).", "r²SCAN relaxation of the stack in our DFT code, 10 runs (390 atoms): 145 to 636 s each on 16 vCPUs (AMD EPYC, Intel Xeon)."]}